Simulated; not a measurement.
{"material": "Ga(010) on NaF(001) (rock salt structure)", "family": "metal films on oxides and halides", "design": {"metal": "Ga(010)", "substrate": "NaF(001)"}, "interface": "Ga(010) on NaF(001) (rock salt structure)", "metal_structure": "α-gallium", "model": "A clean film on a clean face, at 0 K. It is strained to a common cell with at least six of its atoms to a layer, and never to a smaller one or a multiple of that, even where the two lattices match, so it usually meets the face at many different sites. The work of adhesion is the work to part them, or twice the metal's surface energy if that is less. The contact angle follows from it by the Young–Dupré equation.", "method": "r²SCAN+rVV10 with PAW, in the DFT code. The learned potential PET-MAD searched for the face's reconstruction and the film's placing, and DFT relaxed the lowest that it found, with the ceramic's lower half held and the film's outer layers rigid. There is no dipole correction. Each material's crystal, the ceramic's surface energy and the metal's were calculated once beforehand, and aren't among this design's timed runs. The crystals are from the DFT code, and a surface energy whose method isn't given above is from the DFT code.", "check_against_measurements": {"summary": "The work of adhesion was compared with published wetting, mostly read at second hand (Harding 1970, Ogino 1973, Li 1992, Gladkikh 2015, and others). Nearly all is of liquid drops, whose works were divided by 0.78, the median ratio of the liquids' measured tensions to the calculated surface energies. On 46 pairs, changes were 0.73 J/m² off, against 0.84 for predicting none, but changes of substrate alone were no better than predicting none, and Fe, Co and Ni on silica came out about 1 J/m² too low. So the least change is supported only for a change of metal. A single contact angle, fitted to all pairs, does better, at 0.60. Pairs that reacted in the laboratory were left out, though some are allowed here, such as Ti on MgO. The angle was not scored, and the height and the barrier are unchecked. Three pairs that were found later, on Y₂O₃ and BaTiO₃, were missed by 0.4 to 0.6 J/m², and leave those figures nearly as they are. Only 16 of the listed crystals were compared, so the rest are unchecked, as are films of Sb, Bi and compounds.", "properties": {"work of adhesion": {"bar": "missed, with an error in a change of 0.73 J/m² where at most 0.45 was allowed, and 73% of signs right where 80% were needed", "least_change_taken_as_resolved": "0.8 J/m²"}}, "failed": {"a work of adhesion's change between two substrates": "an error in a change of 0.68 J/m², against a bar of 0.45 and 0.60 for predicting no change"}}, "caution": "Some of these results are doubtful; see the notes after them.", "work_of_adhesion_J_per_m2": 0.27, "work_to_part_J_per_m2": 0.27, "work_to_part_before_sides_relax_J_per_m2": 0.33, "work_to_part_by_PET_MAD_J_per_m2": 0.21, "given_back_as_sides_relax_J_per_m2": {"film": 0.01, "ceramic": 0.05}, "contact_angle_degrees": null, "metal_surface_energy_J_per_m2": 1.32, "ceramic_surface_energy_mean_of_both_faces_J_per_m2": 0.44, "first_layer_above_highest_ceramic_atom_angstrom": 3.11, "first_layer_to_nearest_ceramic_atom": {"Ga–F": {"least_angstrom": 2.11, "mean_angstrom": 3.5, "film_atoms": 10, "film_atoms_near_the_least": 2, "near_means_within_angstrom": 0.35}, "Ga–Na": {"least_angstrom": 3.04, "mean_angstrom": 3.64, "film_atoms": 10, "film_atoms_near_the_least": 3, "near_means_within_angstrom": 0.35}}, "in_the_top_angstrom_of_a_cell_of_the_bare_face": "1 F and 1 Na", "area_angstrom2": 104.5, "film_principal_strains": [0.0247, 0.0178], "angle_as_laid_between_film_shortest_in_plane_bond_and_face_shortest_repeat_degrees": 25.3, "k_mesh": [3, 3, 1], "electron_barrier_with_HSE06_edges_eV": 3.73, "ceramic_HSE06_gap_on_its_mesh_eV": 8.72, "barrier_range_over_the_middle_atoms_eV": 0.36, "barrier_definition": "The bulk's HSE06 conduction edge, lined up on the electrostatic potential at the slab's middle atoms, less the slab's r²SCAN+rVV10 Fermi level. The range is the span of those atoms' line-ups. That span is between single sites of a thin, relaxed slab, and isn't the mean's error. In 173 test designs the innermost atoms alone moved the mean by at most about 0.25 eV.", "crystals": ["Ga is indexed in Cmce, with a = 4.461 Å, b = 7.564 Å, c = 4.491 Å, as DFT relaxed it."], "structure_relaxed_by_PET_MAD": {"cell_angstrom": [[3.232, 9.696, 0.0], [-9.696, 3.232, 0.0], [0.0, 0.0, 30.291]], "elements": ["F", "F", "F", "F", "F", "F", "F", "F", "F", "F", "Na", "Na", "Na", "Na", "Na", "Na", "Na", "Na", "Na", "Na", "F", "F", "F", "F", "F", "F", "F", "F", "F", "F", "Na", "Na", "Na", "Na", "Na", "Na", "Na", "Na", "Na", "Na", "F", "F", "F", "F", "F", "F", "F", "F", "F", "F", "Na", "Na", "Na", "Na", "Na", "Na", "Na", "Na", "Na", "Na", "F", "F", "F", "F", "F", "F", "F", "F", "F", "F", "Na", "Na", "Na", "Na", "Na", "Na", "Na", "Na", "Na", "Na", "Ga", "Ga", "Ga", "Ga", "Ga", "Ga", "Ga", "Ga", "Ga", "Ga", "Ga", "Ga", "Ga", "Ga", "Ga", "Ga", "Ga", "Ga", "Ga", "Ga", "Ga", "Ga", "Ga", "Ga", "Ga", "Ga", "Ga", "Ga", "Ga", "Ga", "Ga", "Ga", "Ga", "Ga", "Ga", "Ga", "Ga", "Ga", "Ga", "Ga", "Ga", "Ga", "Ga", "Ga", "Ga", "Ga", "Ga", "Ga", "Ga", "Ga", "Ga", "Ga", "Ga", "Ga", "Ga", "Ga", "Ga", "Ga", "Ga", "Ga"], "positions_angstrom": [[-4.846, 4.845, 5.5], [-4.846, 8.077, 5.5], [-4.846, 11.308, 5.5], [-1.614, 4.845, 5.5], [-1.614, 8.077, 5.5], [-1.614, 11.308, 5.5], [-8.078, 4.845, 5.5], [-8.078, 8.077, 5.5], [1.618, 8.077, 5.5], [-1.614, 1.613, 5.5], [-6.463, 3.228, 5.533], [-6.463, 6.46, 5.533], [-6.463, 9.692, 5.533], [-3.231, 3.228, 5.533], [-3.231, 6.46, 5.533], [-3.231, 9.692, 5.533], [-6.463, 12.924, 5.533], [0.001, 3.228, 5.533], [0.001, 6.46, 5.533], [0.001, 9.692, 5.533], [-6.464, 3.232, 7.819], [-6.464, 6.464, 7.819], [-6.464, 9.696, 7.819], [-3.232, 3.232, 7.819], [-3.232, 6.464, 7.819], [-3.232, 9.696, 7.819], [0.0, 0.0, 7.819], [-0.0, 3.232, 7.819], [-0.0, 6.464, 7.819], [-0.0, 9.696, 7.819], [-4.848, 4.848, 7.819], [-4.848, 8.08, 7.819], [-4.848, 11.312, 7.819], [-1.616, 4.848, 7.819], [-1.616, 8.08, 7.819], [-4.848, 1.616, 7.819], [-8.08, 4.848, 7.819], [1.616, 4.848, 7.819], [1.616, 8.08, 7.819], [-1.616, 1.616, 7.819], [-4.851, 4.849, 10.134], [-4.851, 8.082, 10.141], [-4.843, 11.318, 10.143], [-1.614, 4.853, 10.116], [-1.613, 8.087, 10.124], [-4.85, 1.622, 10.134], [-8.074, 4.849, 10.142], [1.617, 4.85, 10.128], [1.617, 8.08, 10.129], [-1.617, 1.617, 10.12], [-6.466, 3.236, 10.138], [-6.464, 6.466, 10.133], [-6.462, 9.699, 10.128], [-3.23, 3.235, 10.118], [-3.233, 6.471, 10.115], [-3.236, 9.696, 10.128], [-0.001, 0.0, 10.121], [-0.003, 3.232, 10.116], [-0.0, 6.469, 10.125], [0.001, 9.697, 10.126], [-6.451, 3.248, 12.526], [-6.475, 6.465, 12.482], [-6.47, 9.685, 12.455], [-3.231, 3.234, 12.428], [-3.224, 6.48, 12.41], [-3.228, 9.716, 12.445], [0.0, -0.003, 12.424], [-0.009, 3.239, 12.418], [-0.001, 6.475, 12.448], [0.005, 9.699, 12.451], [-4.812, 4.867, 12.415], [-4.837, 8.083, 12.452], [-4.862, 11.311, 12.447], [-1.617, 4.864, 12.394], [-1.61, 8.084, 12.407], [-4.827, 1.613, 12.418], [-8.113, 4.856, 12.437], [1.596, 4.854, 12.412], [1.609, 8.086, 12.419], [-1.618, 1.613, 12.405], [-4.8, 22.397, 16.406], [-8.765, 17.083, 15.549], [-13.27, 16.381, 15.292], [-9.354, 21.565, 15.498], [-13.72, 20.827, 16.489], [-6.952, 14.991, 15.553], [-7.711, 19.384, 16.396], [-12.154, 18.91, 15.39], [-8.474, 24.142, 16.318], [-12.851, 23.456, 15.539], [-7.196, 21.986, 17.174], [-11.215, 16.895, 17.143], [-15.378, 16.071, 17.256], [-11.39, 21.25, 17.259], [-6.494, 17.058, 17.215], [-9.243, 15.002, 17.197], [-10.043, 19.135, 17.256], [-14.235, 18.322, 17.131], [-10.752, 23.671, 17.25], [-5.323, 19.795, 17.166], [-8.466, 14.787, 19.584], [-9.113, 19.312, 19.584], [-13.638, 18.666, 19.584], [-9.759, 23.837, 19.584], [-4.588, 19.958, 19.584], [-3.418, 22.434, 19.584], [-7.297, 17.263, 19.584], [-11.822, 16.617, 19.584], [-7.943, 21.788, 19.584], [-12.468, 21.141, 19.584], [-10.729, 14.464, 21.009], [-11.375, 18.989, 21.009], [-6.204, 15.11, 21.009], [-12.022, 23.514, 21.009], [-6.851, 19.635, 21.009], [-5.681, 22.111, 21.009], [-9.559, 16.94, 21.009], [-14.084, 16.293, 21.009], [-10.206, 21.464, 21.009], [-5.034, 17.586, 21.009], [-4.911, 22.221, 23.366], [-8.79, 17.05, 23.366], [-13.314, 16.403, 23.366], [-9.436, 21.574, 23.366], [-13.961, 20.928, 23.366], [-6.974, 15.001, 23.366], [-7.62, 19.525, 23.366], [-12.145, 18.879, 23.366], [-8.266, 24.05, 23.366], [-12.791, 23.404, 23.366], [-7.174, 21.898, 24.791], [-11.052, 16.726, 24.791], [-15.577, 16.08, 24.791], [-11.698, 21.251, 24.791], [-6.527, 17.373, 24.791], [-9.236, 14.677, 24.791], [-9.882, 19.202, 24.791], [-14.407, 18.556, 24.791], [-10.529, 23.727, 24.791], [-5.358, 19.848, 24.791]]}, "structure_relaxed_by_DFT": {"cell_angstrom": [[3.232, 9.696, 0.0], [-9.696, 3.232, 0.0], [0.0, 0.0, 30.291]], "elements": ["F", "F", "F", "F", "F", "F", "F", "F", "F", "F", "Na", "Na", "Na", "Na", "Na", "Na", "Na", "Na", "Na", "Na", "F", "F", "F", "F", "F", "F", "F", "F", "F", "F", "Na", "Na", "Na", "Na", "Na", "Na", "Na", "Na", "Na", "Na", "F", "F", "F", "F", "F", "F", "F", "F", "F", "F", "Na", "Na", "Na", "Na", "Na", "Na", "Na", "Na", "Na", "Na", "F", "F", "F", "F", "F", "F", "F", "F", "F", "F", "Na", "Na", "Na", "Na", "Na", "Na", "Na", "Na", "Na", "Na", "Ga", "Ga", "Ga", "Ga", "Ga", "Ga", "Ga", "Ga", "Ga", "Ga", "Ga", "Ga", "Ga", "Ga", "Ga", "Ga", "Ga", "Ga", "Ga", "Ga", "Ga", "Ga", "Ga", "Ga", "Ga", "Ga", "Ga", "Ga", "Ga", "Ga", "Ga", "Ga", "Ga", "Ga", "Ga", "Ga", "Ga", "Ga", "Ga", "Ga", "Ga", "Ga", "Ga", "Ga", "Ga", "Ga", "Ga", "Ga", "Ga", "Ga", "Ga", "Ga", "Ga", "Ga", "Ga", "Ga", "Ga", "Ga", "Ga", "Ga"], "positions_angstrom": [[-4.846, 4.845, 5.5], [-4.846, 8.077, 5.5], [-4.846, 11.308, 5.5], [-1.614, 4.845, 5.5], [-1.614, 8.077, 5.5], [-1.614, 11.308, 5.5], [-8.078, 4.845, 5.5], [-8.078, 8.077, 5.5], [1.618, 8.077, 5.5], [-1.614, 1.613, 5.5], [-6.463, 3.228, 5.533], [-6.463, 6.46, 5.533], [-6.463, 9.692, 5.533], [-3.231, 3.228, 5.533], [-3.231, 6.46, 5.533], [-3.231, 9.692, 5.533], [-6.463, 12.924, 5.533], [0.001, 3.228, 5.533], [0.001, 6.46, 5.533], [0.001, 9.692, 5.533], [-6.464, 3.232, 7.819], [-6.464, 6.464, 7.819], [-6.464, 9.696, 7.819], [-3.232, 3.232, 7.819], [-3.232, 6.464, 7.819], [-3.232, 9.696, 7.819], [0.0, 0.0, 7.819], [0.0, 3.232, 7.819], [0.0, 6.464, 7.819], [0.0, 9.696, 7.819], [-4.848, 4.848, 7.819], [-4.848, 8.08, 7.819], [-4.848, 11.312, 7.819], [-1.616, 4.848, 7.819], [-1.616, 8.08, 7.819], [-4.848, 1.616, 7.819], [-8.08, 4.848, 7.819], [1.616, 4.848, 7.819], [1.616, 8.08, 7.819], [-1.616, 1.616, 7.819], [-4.838, 4.844, 10.109], [-4.823, 8.084, 10.107], [-4.828, 11.323, 10.116], [-1.607, 4.843, 10.11], [-1.581, 8.077, 10.109], [-4.83, 1.614, 10.115], [-8.07, 4.822, 10.122], [1.625, 4.836, 10.108], [1.654, 8.077, 10.133], [-1.584, 1.596, 10.141], [-6.429, 3.23, 10.079], [-6.438, 6.477, 10.087], [-6.455, 9.67, 10.092], [-3.209, 3.231, 10.106], [-3.203, 6.47, 10.109], [-3.197, 9.671, 10.089], [0.009, -0.011, 10.091], [0.002, 3.242, 10.098], [0.012, 6.453, 10.116], [0.026, 9.681, 10.109], [-6.415, 3.234, 12.409], [-6.422, 6.476, 12.336], [-6.444, 9.673, 12.351], [-3.228, 3.239, 12.372], [-3.178, 6.48, 12.382], [-3.171, 9.67, 12.35], [0.069, -0.049, 12.574], [0.012, 3.226, 12.364], [0.015, 6.436, 12.399], [0.087, 9.666, 12.384], [-4.746, 4.912, 12.388], [-4.808, 8.059, 12.438], [-4.787, 11.147, 12.331], [-1.593, 4.843, 12.436], [-1.573, 8.068, 12.435], [-4.742, 1.545, 12.394], [-8.042, 4.982, 12.346], [1.636, 4.846, 12.429], [1.598, 8.001, 12.436], [-1.634, 1.66, 12.456], [-4.432, 22.17, 16.92], [-8.444, 16.981, 16.712], [-12.989, 16.221, 14.544], [-9.326, 21.541, 16.173], [-13.436, 20.786, 16.216], [-7.013, 14.817, 15.802], [-7.814, 19.37, 15.89], [-12.42, 18.494, 15.58], [-8.521, 23.964, 15.653], [-12.871, 23.403, 15.682], [-7.012, 21.71, 17.269], [-11.208, 16.547, 17.107], [-15.592, 16.046, 14.62], [-11.463, 21.969, 17.473], [-5.858, 16.63, 17.393], [-9.45, 14.519, 16.816], [-10.293, 19.133, 16.874], [-14.346, 17.401, 17.061], [-10.743, 24.51, 17.018], [-5.464, 19.571, 16.829], [-8.954, 14.576, 19.373], [-9.6, 19.1, 19.373], [-14.125, 18.454, 19.373], [-10.247, 23.625, 19.373], [-5.076, 19.747, 19.373], [-3.906, 22.222, 19.373], [-7.784, 17.051, 19.373], [-12.309, 16.405, 19.373], [-8.431, 21.576, 19.373], [-12.955, 20.93, 19.373], [-11.216, 14.252, 20.798], [-11.863, 18.777, 20.798], [-6.692, 14.899, 20.798], [-12.509, 23.302, 20.798], [-7.338, 19.424, 20.798], [-6.168, 21.899, 20.798], [-10.047, 16.728, 20.798], [-14.571, 16.082, 20.798], [-10.693, 21.253, 20.798], [-5.522, 17.374, 20.798], [-5.399, 22.009, 23.155], [-9.277, 16.838, 23.155], [-13.802, 16.192, 23.155], [-9.924, 21.363, 23.155], [-14.448, 20.716, 23.155], [-7.461, 14.789, 23.155], [-8.107, 19.314, 23.155], [-12.632, 18.667, 23.155], [-8.754, 23.838, 23.155], [-13.278, 23.192, 23.155], [-7.661, 21.686, 24.579], [-11.54, 16.515, 24.579], [-16.064, 15.868, 24.579], [-12.186, 21.04, 24.579], [-7.015, 17.161, 24.579], [-9.723, 14.466, 24.579], [-10.37, 18.99, 24.579], [-14.894, 18.344, 24.579], [-11.016, 23.515, 24.579], [-5.845, 19.637, 24.579]]}, "notes_on_the_results": {"warnings": ["In the further relaxation the film rearranged, and one of its atoms moved by 2.4 Å along the normal against the rest.", "Ga(010) is a costly face of α-Ga (1.32 J/m², against 0.75 for (100) by the same method), so it overstates how strongly gallium can hold."], "why_null": "Values of contact_angle_degrees that aren't known to be sound are left out."}, "run_times": ["search of a film's placings with PET-MAD (140 atoms): 165 s on 16 vCPUs (AMD EPYC).", "r²SCAN+rVV10 relaxation of a slab, 5 runs (60 to 140 atoms): 41 to 204 s each on 16 vCPUs (AMD EPYC).", "r²SCAN+rVV10 relaxation of a joined cell, 2 runs (140 atoms): 1,573 to 3,748 s each on 16 vCPUs (AMD EPYC, Intel Xeon).", "r²SCAN+rVV10 relaxation of a bare slab, 2 runs (80 atoms): 88 to 155 s each on 16 vCPUs (AMD EPYC, Intel Xeon).", "r²SCAN+rVV10 relaxation of a bare film in the DFT code, 2 runs (60 atoms): 98 to 176 s each on 16 vCPUs (AMD EPYC).", "r²SCAN+rVV10 single point of a crystal (2 atoms): 7 s on 16 vCPUs (Intel Xeon).", "HSE06 single point of a crystal (2 atoms): 13 s on 16 vCPUs (Intel Xeon).", "r²SCAN+rVV10 single point of a joined cell (140 atoms): 190 s on 16 vCPUs (Intel Xeon)."]}